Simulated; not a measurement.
{"formula": "Na8GeAs4", "space_group": "Fd-3m", "property": "point defect", "of": {"defect": "V on Ge's site"}, "method": {"name": "r²SCAN supercell at one k-point, searched from several starting structures in PBEsol, corrected for its size, and set against HSE06's band edges", "program": "VASP 6.6.1, with our DFT code for the band edges and the permittivity, and pydefect 0.10.1 for the correction", "known_error": "Twenty-nine levels of Ti to Cu, nearly all in tetrahedral semiconductors, were 0.2 eV from measured ones on average, but both in gaps of over 3.5 eV were 0.8 too high; formation energies were 0.5 eV off for Schottky and Frenkel pairs, nearly all in halides, and a like calculation of neutral oxygen vacancies was 0.8 eV off."}, "notes": ["Charges from +1 to −1 were calculated, in a supercell of 52 atoms whose images lie 9.7 Å apart. There, at one mean-value k-point, away from Γ, VASP relaxed twelve defect structures with PBEsol, and then, with r²SCAN, the best at each charge that the defect held. A relaxation stops, often at its first step in the second functional, once it is predicted to gain under 4 meV more in the first or 8 meV in the second, and that gain is counted. One that runs out of steps may have up to 50 meV left. The size correction (after Kumagai and Oba) uses a static permittivity of 10.3, from our DFT code's perturbation theory with r²SCAN. That functional gives this crystal a direct gap of only 0.44 eV, so the permittivity is a rough one, from a coarse k-mesh that avoids the points of high symmetry.", "Where V has a partly filled d or f shell, its levels are less sure, since r²SCAN misplaces such a shell.", "Only the nearest neighbours are listed, so longer bonds may be left out."], "caution": "Some of these results are doubtful; see the notes after them.", "structure": {"origin_choice": 2, "cell": {"a": 13.732}, "sites": [["Na", "16c", 0, 0, 0], ["Na", "48f", 0.3986, 0.125, 0.125], ["Ge", "8a", 0.125, 0.125, 0.125], ["As", "32e", 0.2304, 0.2304, 0.2304]], "relaxed_in": "r²SCAN", "starting_structure": "a guess, made by putting other elements into another crystal's structure, and relaxing or resizing it with learned potentials"}, "values": {"host_band_gap_eV": 0.71, "stable_charges": [1, 0], "transition_levels": [{"charges": "+1/0", "above_valence_band_eV": 0.69, "below_conduction_band_eV": 0.02, "kind": "shallow donor"}], "formation_energy_with_fermi_level_at_valence_band_top_eV": {"+1": -1.03, "0": -0.34}, "formation_energy_with_fermi_level_in_mid_gap_eV": -0.68, "growth_for_these_energies": {"favours_the_defect": "most", "chemical_potentials_from_elements_at_0_K_eV": {"V": -0.61, "Ge": -0.11}, "in_equilibrium_with": ["solid Na₈VAs₄ (structure by analogy)"]}}, "ground_state": {"method": "r²SCAN", "program": "our DFT code", "energy_above_hull_meV_per_atom": 0, "magnetic_order": "none"}, "notes_on_the_results": {"notes": ["Its formation energy is below zero at every Fermi level, so either the crystal takes up this defect in bulk, or a competing phase that would limit it isn't listed.", "Aligned by the mean electrostatic potential, HSE06's valence-band top lies 0.22 eV below r²SCAN's, and its conduction-band bottom 0.08 eV above r²SCAN's, whose gap is 0.40 eV with the supercell's settings. Unless it is said below, a deep level stays put while those edges move, so its depth changes by that edge's shift.", "The level (+1/0) is shallow: no deeper state of its electron was found by a search that began in PBEsol, and a hydrogen-like model with a calculated band mass of 0.16 free-electron masses binds it by roughly 0.021 eV.", "At a charge of +1, it has 4 As at 2.40 Å and 4 Na at 3.01 Å, where Ge had 4 As at 2.51 Å and 4 Na at 2.97 Å.", "The remaining notes are on the crystal's structure and ground state.", "In r²SCAN, a gap as narrow as this crystal's is often half the real one, or less."]}, "run_times": {"this_property": ["Our DFT code, r²SCAN single point (26 atoms, 16 k-points): 12 s on 4 vCPUs (Intel Xeon).", "Our DFT code, HSE06 single point with band energies (26 atoms, 3×3×3 k-mesh, bands at 1 k-point): 44 s on 32 vCPUs (AMD EPYC).", "Our DFT code, r²SCAN single point with band energies (26 atoms, 3×3×3 k-mesh, bands at 4 k-points): 25 s on 4 vCPUs (Intel Xeon).", "Our DFT code, r²SCAN DFPT permittivity and Born charges with their ground state (26 atoms, 16 k-points): 5.1 min on 16 vCPUs (AMD EPYC).", "Our DFT code, r²SCAN DFPT Γ-point phonons with their ground state (26 atoms, 16 k-points): 27 min on 16 vCPUs (Intel Xeon).", "pydefect, finite-size charge corrections, 12 runs: 2 to 3 s each on 4 vCPUs (AMD EPYC), summing to 27 s.", "Its runs, timed or not, include those on the perfect crystal, and any on an element, but not those behind its hull of competing phases."]}}